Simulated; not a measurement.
{"formula": "PdAu3Bi4", "space_group": "Pmm2", "property": "Bader charges", "method": {"name": "r²SCAN, with Bader's analysis of the density", "program": "our DFT code", "known_error": "In our tests on over 100 crystals, our DFT code's and VASP's mean charges of an element differed by 0.01 e in the median, and by about 0.3 e at most, in perchlorates, where our DFT code's match a calculation with all the electrons."}, "notes": ["Sites are numbered by element in the order of the structure's list, and are given only where an element's atoms differ by 0.05 e or more.", "A Bader charge is not an oxidation state: in a salt it's usually smaller, and in an alloy it also counts how the atoms share the space.", "Our own script averages the atoms' charges, and gives any maximum of the density on a bond between two like atoms of a non-metal or metalloid to those atoms.", "Electrons between the atoms, as in an electride, count as an atom's unless the density has a maximum there.", "The values leave out spin–orbit coupling."], "structure": {"cell": {"a": 4.104, "b": 4.219, "c": 10.928}, "sites": [["Pd", "1a", 0, 0, 0], ["Au", "1b", 0, 0.5, 0.1771], ["Au", "1c", 0.5, 0, 0.491], ["Au", "1d", 0.5, 0.5, 0.6745], ["Bi", "1a", 0, 0, 0.7446], ["Bi", "1b", 0, 0.5, 0.4434], ["Bi", "1c", 0.5, 0, 0.2184], ["Bi", "1d", 0.5, 0.5, 0.9444]], "relaxed_in": "r²SCAN", "starting_structure": "a calculated one from the Alexandria database"}, "values": {"mean_charges_e": {"Pd": -0.41, "Au": -0.58, "Bi": 0.54}, "charges_of_unlike_sites_e": {"Au1": -0.62, "Au2": -0.55, "Au3": -0.56, "Bi1": 0.52, "Bi2": 0.59, "Bi3": 0.56, "Bi4": 0.47}, "mean_basin_volumes_Å3": {"Pd": 19.8, "Au": 23.2, "Bi": 24.9}}, "ground_state": {"method": "r²SCAN", "program": "our DFT code", "energy_above_hull_meV_per_atom": 36, "magnetic_order": "none"}, "run_times": {"this_property": ["Our DFT code, r²SCAN single point with Bader charges (8 atoms, 432 k-points): 50 s on 4 vCPUs (AMD EPYC)."]}}